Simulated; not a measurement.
{"formula": "Pd3Au3Al2", "space_group": "P-62m", "property": "plasma frequency and Fermi velocity", "method": {"name": "r²SCAN", "program": "The DFT code and BoltzTraP2 26.3.1", "known_error": "In our tests on 28 metals, its plasma frequencies missed the measured ones by 13% in the median and were mostly too high, most of all in the magnets Fe and FeSn, at 1.7 and 2.6 times the measured."}, "notes": ["BoltzTraP2 interpolated the bands from 168 irreducible k-points. The sums over the Fermi surface are at 300 K, without spin–orbit coupling. The plasma frequency is Drude's, unscreened. All electrons are taken to have one mean free path λ, which isn't calculated. Correlations that make electrons heavier are left out."], "structure": {"cell": {"a": 6.964, "c": 2.989}, "sites": [["Pd", "3f", 0.4001, 0, 0], ["Au", "3g", 0.7596, 0, 0.5], ["Al", "2d", "1/3", "2/3", 0.5]], "relaxed_in": "r²SCAN", "starting_structure": "a calculated one from the Alexandria database"}, "values": {"plasma_frequency_eV": 6.18, "rms_fermi_velocity_1e5_m_per_s": 7.59, "resistivity_times_mean_free_path_1e-16_ohm_m2": 10.6, "lowest_plasma_frequency_eV": 5.96, "highest_plasma_frequency_eV": 6.29, "resistivity_times_mean_free_path_along_best_axis_1e-16_ohm_m2": 9.43, "resistivity_times_mean_free_path_along_worst_axis_1e-16_ohm_m2": 11.3}, "ground_state": {"method": "r²SCAN", "program": "dft", "energy_above_hull_meV_per_atom": 51, "magnetic_order": "none"}, "notes_on_the_results": {"notes": ["The plasma frequency is 6.29 eV in the ab plane and 5.96 along c, with a root mean square of 6.18. On their own k-mesh, these sums have 0.40 states per eV and atom at the Fermi level.", "The resistivity times λ is 11.3 × 10⁻¹⁶ Ω m² in the ab plane and 9.43 along c, with a harmonic mean of 10.6."]}, "run_times": {"this_property": ["r²SCAN single point with band energies, 2 runs (8 atoms, 468 k-points): 21 s (bands at 72 k-points) and 41 s (bands at 168 k-points) on 4 vCPUs (AMD EPYC).", "r²SCAN single point with band energies (8 atoms, 468 k-points, bands at 320 k-points): 16 s on 16 vCPUs (AMD EPYC).", "BoltzTraP2, band interpolation and Boltzmann transport, 2 runs (8 atoms, 6 bands): 12 s (72 irreducible k-points) and 13 s (168 irreducible k-points) on 4 vCPUs (AMD EPYC).", "Together these used 10 vCPU-minutes."]}}